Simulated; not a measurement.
{"material": "amorphous SiO₂/largely crystalline HfO₂ with an oxide layer of 75% Ti and 25% Bi", "family": "dipole layers between amorphous silica and largely crystalline hafnia", "design": {"dopant": "Ti", "codopant": "Bi", "share": 25}, "added_cations_1e14_per_cm2": {"Bi": 1.81, "Ti": 5.44}, "method": "Learned potentials made this structure. NEP89 quenched the two films, and PET-MAD relaxed them, and then, with every mass set to 25 u, melted the middle of the stack at 5000 K, held it at 3200 K for 4.5 ps, cooled it to 1400 K in 9 ps and then to 100 K, and relaxed it. r²SCAN at 500 eV (PAW, Γ point, dipole correction) then relaxed it for up to 12 steps, towards 0.12 eV/Å. Atoms tagged 0 stayed where the potentials put them, and those tagged 2 moved as one body. The undoped stacks' and crystalline oxides' values were calculated beforehand in the DFT code, with the same PAW files. A threshold shift is the vacuum step of a blank, which is the same stack with a layer of HfO₂, less this stack's.", "check_against_measurements": "This method missed its check: for six elements, differences between mean shifts were 0.32 V off, where 0.25 was allowed and predicting no change gives 0.44. That supports a large change's direction, and not its size. The other quantities are unchecked. No measured shift was compared for Bi. Measured with Ti alone, in other stacks: about +0.25 V for 1 nm of its oxide (Maeng et al., Applied Physics Letters 96, 082905, 2010).", "limits": "There is no silicon channel, gate metal or fixed charge, and the layer was put at the interface by hand. The potentials have no explicit long-range electrostatics. PET-MAD's energies favour large dipoles more than r²SCAN's do, so it probably exaggerates differences between layers. The slab's free faces can set its gap. The melt's height is fixed by an assumed volume for each oxide, which the added thickness mostly repeats.", "note": "This is one small glass. Its step scatters from glass to glass by 0.6 to 1.2 V, depending on the layer, so only the mean of many is a prediction. A state's shares are as the DFT code divides it among the atoms, and another division would give other shares.", "zero_of_the_shifts": "The blank only adds HfO₂ to HfO₂, which should shift nothing, yet its vacuum step lies 0.26 ± 0.05 V from that of the stack with no layer, for an unknown cause. So the zero of these shifts is unsure by about that much, and those from the blank were mostly more negative than the measured ones.", "threshold_shift_of_all_cells_V": {"mean": -0.28, "standard_error": 0.057, "cells": 126, "mean_from_the_stack_with_no_layer": -0.018}, "r2SCAN": {"vacuum_step_hafnia_less_silica_eV": -1.165, "slab_gap_eV": 3.42, "highest_filled_state_shares": {"Si": 0.0, "O": 0.96, "Hf": 0.04, "Ti": 0.01, "Bi": 0.0}, "lowest_empty_state_shares": {"Si": 0.01, "O": 0.23, "Hf": 0.02, "Ti": 0.64, "Bi": 0.1}, "threshold_shift_V": -0.44, "largest_force_left_eV_per_angstrom": 0.055, "dopants": {"Bi": {"effective_coordination_number": 3.04, "oxygen_bond_angstrom": 2.119, "share_of_its_oxygens_on_Si": 0.67, "share_of_its_oxygens_on_Hf": 0.17}, "Ti": {"effective_coordination_number": 4.47, "oxygen_bond_angstrom": 1.883, "share_of_its_oxygens_on_Si": 0.39, "share_of_its_oxygens_on_Hf": 0.61}}, "Si_O_Si_bridges": 40, "oxygens_on_one_Si": 16, "O_O_bonds": 0}, "structure_from_the_learned_potentials": {"cell_angstrom": [10.5, 10.5, 29.0], "elements": "Si Si O O Si O O Si O Si Si Si O O O O Si Si O O O O Si O O O O O Si O Si O O O O O Si O Si O Si O O O O O O O O O Si O Si Si Si Si O Si O O O O O Si Si O O O O O O Si O Hf O Hf O O O O O O O O O Hf O Hf Hf O O O O O O Hf Hf O Hf Hf O O O O O O Hf Hf O Hf Hf Hf O O Hf O Hf O O Hf O Hf O O Hf Hf O Hf O O O O O O Hf O O O O Hf O Hf O O Ti Ti O Ti O O Bi O O O Bi O O O O Ti Ti O O O O Ti O", "tags": "01100001000110100010110101011010010101101011100000010111000111101101010122212111112121121221121211112112222111212221222222221211222111221122111111111111111111111111111", "positions_angstrom": [[4.136, 7.156, 6.293], [4.663, 8.897, 16.581], [7.69, 3.237, 11.177], [8.192, 3.64, 8.611], [0.783, 10.255, 5.945], [3.46, 0.611, 8.977], [5.888, 6.121, 8.512], [2.973, 4.935, 12.352], [10.328, 5.417, 7.89], [1.398, 2.364, 6.438], [1.23, 7.497, 5.864], [7.03, 6.824, 12.94], [7.486, 9.97, 13.541], [1.045, 3.868, 6.014], [2.293, 3.016, 9.555], [9.166, 0.664, 8.81], [3.33, 0.616, 7.37], [4.938, 7.411, 8.908], [5.588, 7.498, 12.759], [4.761, 0.127, 6.83], [7.747, 7.306, 14.296], [10.318, 6.684, 12.338], [5.347, 4.935, 7.49], [3.359, 1.475, 11.43], [4.253, 4.158, 8.399], [6.853, 5.216, 13.04], [7.31, 9.97, 7.046], [1.817, 5.739, 9.288], [9.405, 7.649, 11.358], [4.71, 5.647, 6.174], [8.818, 3.642, 10.104], [0.608, 2.029, 7.82], [0.932, 1.259, 5.31], [1.161, 0.696, 10.027], [3.703, 7.352, 7.852], [3.663, 4.683, 10.915], [5.804, 9.42, 7.114], [1.479, 2.492, 14.594], [10.348, 5.026, 12.143], [8.168, 1.87, 6.664], [0.003, 1.463, 9.215], [9.794, 10.191, 6.541], [3.681, 4.055, 13.534], [0.354, 5.588, 18.286], [3.144, 6.533, 12.643], [0.265, 6.257, 5.421], [1.03, 7.616, 7.494], [5.348, 8.243, 6.046], [2.071, 10.156, 6.963], [5.714, 8.797, 8.618], [7.937, 3.423, 7.038], [10.033, 2.61, 10.207], [8.584, 0.428, 7.288], [2.594, 1.492, 10.039], [2.938, 4.521, 9.445], [4.163, 7.638, 12.019], [6.418, 3.913, 6.861], [10.377, 4.962, 6.328], [2.784, 7.264, 5.436], [4.415, 7.426, 10.425], [9.53, 9.208, 11.784], [7.873, 7.185, 11.573], [5.883, 2.632, 12.939], [0.256, 6.779, 8.658], [4.698, 2.882, 14.008], [4.057, 10.412, 16.342], [2.973, 2.084, 6.74], [9.941, 7.543, 9.786], [0.846, 8.879, 5.094], [9.577, 4.98, 10.682], [8.918, 4.305, 6.083], [9.063, 10.057, 13.126], [3.525, 0.375, 23.842], [10.145, 7.373, 22.379], [6.011, 2.124, 22.078], [6.737, 5.747, 19.581], [6.009, 5.622, 22.086], [10.312, 1.962, 18.58], [10.428, 7.321, 20.222], [5.263, 3.719, 20.315], [2.685, 2.049, 16.763], [3.51, 7.78, 16.501], [0.76, 9.121, 22.086], [5.826, 8.596, 15.537], [0.758, 5.624, 22.092], [9.416, 7.425, 18.162], [9.835, 0.919, 16.005], [2.232, 2.124, 23.47], [4.003, 0.54, 18.35], [8.774, 3.872, 23.847], [8.735, 2.128, 21.883], [2.588, 9.793, 18.75], [8.006, 2.486, 17.653], [3.488, 2.13, 21.886], [5.185, 0.393, 20.179], [10.145, 3.873, 22.376], [1.218, 2.262, 19.953], [7.156, 0.468, 16.269], [9.394, 3.916, 18.375], [6.703, 2.146, 19.782], [6.01, 9.122, 22.083], [5.45, 7.349, 20.313], [7.758, 3.857, 19.771], [3.486, 9.121, 21.89], [3.523, 3.873, 23.845], [8.732, 5.622, 21.89], [2.231, 5.622, 23.475], [1.186, 9.059, 19.854], [2.394, 4.284, 19.867], [6.363, 9.076, 19.818], [2.231, 9.122, 23.474], [8.997, 0.367, 17.681], [8.774, 0.376, 23.837], [8.772, 7.373, 23.849], [7.48, 9.121, 23.471], [8.295, 5.661, 18.074], [10.148, 0.373, 22.37], [6.333, 3.872, 23.896], [3.482, 5.622, 21.889], [7.482, 2.124, 23.467], [3.522, 7.372, 23.844], [4.898, 0.374, 22.372], [6.335, 0.375, 23.896], [1.082, 3.871, 23.902], [9.91, 2.3, 14.67], [7.48, 5.622, 23.474], [5.276, 9.191, 18.102], [4.09, 3.81, 18.664], [1.085, 0.374, 23.897], [1.082, 7.375, 23.906], [6.332, 7.374, 23.899], [5.261, 3.048, 15.5], [3.047, 2.014, 19.252], [0.692, 0.396, 20.478], [4.894, 3.873, 22.371], [8.734, 9.119, 21.888], [2.827, 4.621, 17.31], [7.634, 0.336, 19.337], [0.76, 2.125, 22.083], [4.895, 7.371, 22.373], [0.471, 7.625, 16.629], [2.132, 6.529, 17.154], [7.746, 7.707, 19.35], [10.435, 3.957, 20.235], [7.582, 8.921, 15.201], [6.799, 2.186, 16.269], [10.166, 9.382, 18.602], [7.505, 3.573, 12.959], [1.391, 4.584, 12.263], [3.592, 9.117, 12.344], [0.942, 8.165, 14.596], [5.464, 2.209, 18.111], [1.637, 5.507, 15.377], [3.997, 1.35, 13.968], [4.863, 0.314, 12.223], [9.611, 1.059, 13.103], [5.39, 5.319, 18.289], [9.501, 4.078, 13.168], [8.428, 8.785, 16.875], [2.647, 0.999, 15.31], [1.235, 5.678, 19.976], [7.877, 2.818, 14.79], [1.69, 10.062, 15.056], [2.234, 7.048, 19.203], [9.615, 9.164, 14.397], [1.665, 3.804, 15.984], [10.397, 3.635, 16.41]]}, "structure_after_r2SCAN": {"cell_angstrom": [10.5, 10.5, 29.0], "elements": "Si Si O O Si O O Si O Si Si Si O O O O Si Si O O O O Si O O O O O Si O Si O O O O O Si O Si O Si O O O O O O O O O Si O Si Si Si Si O Si O O O O O Si Si O O O O O O Si O Hf O Hf O O O O O O O O O Hf O Hf Hf O O O O O O Hf Hf O Hf Hf O O O O O O Hf Hf O Hf Hf Hf O O Hf O Hf O O Hf O Hf O O Hf Hf O Hf O O O O O O Hf O O O O Hf O Hf O O Ti Ti O Ti O O Bi O O O Bi O O O O Ti Ti O O O O Ti O", "tags": "01100001000110100010110101011010010101101011100000010111000111101101010122212111112121121221121211112112222111212221222222221211222111221122111111111111111111111111111", "positions_angstrom": [[4.136, 7.156, 6.293], [4.63, 9.157, 16.42], [7.696, 3.369, 11.161], [8.192, 3.64, 8.611], [0.783, 10.255, 5.945], [3.46, 0.611, 8.977], [5.888, 6.121, 8.512], [2.924, 5.111, 12.293], [10.328, 5.417, 7.89], [1.398, 2.364, 6.438], [1.23, 7.497, 5.864], [6.993, 7.041, 12.864], [7.465, 10.219, 13.39], [1.045, 3.868, 6.014], [2.276, 3.052, 9.524], [9.166, 0.664, 8.81], [3.33, 0.616, 7.37], [4.938, 7.411, 8.908], [5.561, 7.741, 12.706], [4.761, 0.127, 6.83], [7.737, 7.544, 14.194], [10.252, 6.856, 12.252], [5.347, 4.935, 7.49], [3.376, 1.588, 11.388], [4.253, 4.158, 8.399], [6.788, 5.439, 12.972], [7.31, 9.97, 7.046], [1.795, 5.776, 9.273], [9.357, 7.824, 11.263], [4.71, 5.647, 6.174], [8.837, 3.703, 10.086], [0.608, 2.029, 7.82], [0.932, 1.259, 5.31], [1.159, 0.731, 10.032], [3.703, 7.352, 7.852], [3.632, 4.77, 10.886], [5.804, 9.42, 7.114], [1.42, 2.725, 14.454], [10.31, 5.207, 12.072], [8.168, 1.87, 6.664], [-0.007, 1.483, 9.219], [9.794, 10.191, 6.541], [3.611, 4.258, 13.5], [0.295, 5.872, 18.127], [3.115, 6.702, 12.587], [0.265, 6.257, 5.421], [1.03, 7.616, 7.494], [5.348, 8.243, 6.046], [2.071, 10.156, 6.963], [5.714, 8.797, 8.618], [7.937, 3.423, 7.038], [10.026, 2.644, 10.202], [8.584, 0.428, 7.288], [2.589, 1.53, 10.013], [2.92, 4.552, 9.423], [4.132, 7.802, 11.965], [6.418, 3.913, 6.861], [10.377, 4.962, 6.328], [2.784, 7.264, 5.436], [4.395, 7.461, 10.404], [9.496, 9.388, 11.662], [7.82, 7.373, 11.476], [5.818, 2.853, 12.838], [0.256, 6.779, 8.658], [4.653, 3.099, 13.924], [3.976, 10.651, 16.196], [2.973, 2.084, 6.74], [9.92, 7.624, 9.716], [0.846, 8.879, 5.094], [9.596, 5.068, 10.593], [8.918, 4.305, 6.083], [9.046, 10.277, 12.986], [3.392, 0.682, 23.659], [10.012, 7.68, 22.196], [5.878, 2.43, 21.896], [6.649, 6.045, 19.387], [5.876, 5.93, 21.903], [10.259, 2.252, 18.436], [10.366, 7.618, 20.051], [5.162, 4.016, 20.136], [2.659, 2.332, 16.604], [3.499, 8.014, 16.344], [0.626, 9.428, 21.903], [5.782, 8.902, 15.347], [0.624, 5.931, 21.909], [9.36, 7.703, 18.012], [9.796, 1.156, 15.88], [2.099, 2.431, 23.288], [3.943, 0.807, 18.189], [8.64, 4.179, 23.664], [8.601, 2.436, 21.7], [2.548, 10.046, 18.586], [7.965, 2.756, 17.519], [3.354, 2.437, 21.704], [5.107, 0.677, 20.012], [10.011, 4.18, 22.193], [1.165, 2.562, 19.795], [7.106, 0.726, 16.146], [9.328, 4.214, 18.208], [6.635, 2.441, 19.655], [5.876, 9.429, 21.9], [5.371, 7.644, 20.132], [7.67, 4.159, 19.598], [3.352, 9.428, 21.707], [3.39, 4.18, 23.662], [8.598, 5.929, 21.707], [2.098, 5.929, 23.292], [1.136, 9.361, 19.707], [2.317, 4.552, 19.691], [6.302, 9.364, 19.666], [2.098, 9.428, 23.291], [8.954, 0.646, 17.561], [8.64, 0.683, 23.654], [8.639, 7.68, 23.666], [7.347, 9.428, 23.288], [8.234, 5.953, 17.91], [10.015, 0.68, 22.187], [6.199, 4.179, 23.714], [3.349, 5.929, 21.706], [7.349, 2.431, 23.284], [3.389, 7.679, 23.661], [4.764, 0.681, 22.189], [6.201, 0.682, 23.714], [0.949, 4.178, 23.72], [9.87, 2.516, 14.534], [7.347, 5.929, 23.291], [5.256, 9.466, 17.926], [4.027, 4.062, 18.466], [0.952, 0.681, 23.714], [0.949, 7.682, 23.723], [6.199, 7.68, 23.716], [5.226, 3.319, 15.401], [2.978, 2.281, 19.071], [0.666, 0.696, 20.321], [4.761, 4.18, 22.188], [8.601, 9.426, 21.706], [2.742, 4.892, 17.159], [7.569, 0.636, 19.198], [0.627, 2.432, 21.9], [4.762, 7.678, 22.19], [0.445, 7.901, 16.493], [2.094, 6.805, 17.023], [7.68, 7.998, 19.184], [10.349, 4.262, 20.066], [7.561, 9.183, 15.06], [6.737, 2.433, 16.177], [10.125, 9.674, 18.454], [7.445, 3.791, 12.911], [1.346, 4.772, 12.21], [3.549, 9.285, 12.218], [0.905, 8.388, 14.453], [5.422, 2.476, 17.955], [1.572, 5.778, 15.221], [3.968, 1.574, 13.903], [4.868, 0.451, 12.212], [9.605, 1.275, 12.964], [5.324, 5.585, 18.089], [9.445, 4.301, 13.11], [8.384, 9.062, 16.731], [2.57, 1.243, 15.173], [1.165, 5.952, 19.833], [7.833, 3.018, 14.67], [1.646, 10.29, 14.867], [2.167, 7.318, 19.047], [9.583, 9.405, 14.269], [1.609, 4.078, 15.814], [10.338, 3.898, 16.249]]}, "run_times": ["melt and quench of 2 cells with the learned potential PET-MAD, 64 runs (167 atoms): 2,158 to 6,281 s each on 4 vCPUs (AMD EPYC, Intel Xeon).", "r²SCAN relaxation, 128 runs (167 atoms): 103 to 1,185 s each on 16 vCPUs (AMD EPYC, Intel Xeon).", "HSE06 single point, 4 runs (167 atoms): 488 to 725 s each on 16 vCPUs (AMD EPYC, Intel Xeon)."]}